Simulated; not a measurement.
{"title": "H• breaking the Ge–Ge back bond of (*Ge)₃GeH, on Ge(111), with one H on each top Ge atom", "sort": "a radical's attack on a back bond", "process": "chemical etching, by neutral molecules or atoms in a vacuum, with no ions, light or solvent", "equation": "(*Ge)₃GeH + H(g) → (*Ge)₂GeH₂ + *Ge•", "notation": "A star marks an atom that is bound to the rest of the solid, a dot a dangling bond, and (g) one molecule or atom in the gas.", "surface": "Ge(111), with one H on each top Ge atom.", "molecules": ["H, hydrogen atom"], "series": [{"series": "A radical breaks one of a surface atom's bonds (the etchant: H; the atom's end groups: H; the atom's bonds to the solid: 3; the atom that the radical attacks: the reacting one; the kind of bond: one to the solid)", "what_changes": "the surface and its site, and where an atom has unlike bonds the one that breaks", "here": "Ge(111), with one H on each top Ge atom; site 1; (*Ge)₃GeH; bond to *Ge (a back bond)"}, {"series": "A radical breaks one of a surface atom's bonds (the etchant: H; the surface: Ge(111), with one H on each top Ge atom; the site: 1; the atom's end groups at first: H; the atom that the radical attacks: the reacting one; the kind of bond: one to the solid; the earlier steps' gas: H₂)", "what_changes": "the number of earlier steps on that atom", "here": "0, (*Ge)₃GeH, bond to *Ge (a back bond)"}], "method": {"slab": "The slab was cut from the bulk crystal, with 3 bilayers and an H-capped back. The lowest bilayer and its H are held. For this record DFT relaxed all but the 27 held atoms of the slab's 72 (Ge₅₄H₁₈), in a periodic cell of 12.00 by 12.00 Å at 120° (1.25 nm²) that is 25 Å high. The cell's sides and the held atoms' places were set beforehand, with our DFT code, another plane-wave PAW code.", "dft": "Plane-wave PAW DFT in VASP 6.6.1, with a cutoff of 500 eV, a 2×2 mesh of k-points shifted from Γ by 0.5 and 0.5 of a step, Gaussian smearing of 0.01 eV and a dipole correction. Each gas is one molecule in a box, at the same cutoff. The PAW datasets are VASP's Ge_GW, Ge_d and H_GW, whose projectors are applied in real space on slabs. Of an element's two, the one with the d shell as valence is for its atoms in the bonds that the search named, those that leave, those bound to N, O or F before the step, and a gas's. Structures were converged on r²SCAN+rVV10's own forces, to 0.045 eV/Å unless a doubt says otherwise, by our optimiser, in which a learned potential only chooses the next point. Each energy is then a single point from a fresh start, with its total moment held at a whole number. Where a closed shell on a slab had orbitals that polarise easily, or a narrow gap, a start with opposed moments was tried too, and a triplet if that won, if the gap was narrow or, in r²SCAN+rVV10, if one atom had filled and empty levels close together. A molecule with a small gap was tried at other total moments. Other methods began from r²SCAN+rVV10's moments, and on a slab kept an open shell's total. The lowest state is given, and that search can miss a lower one. The values in HSE06-D3(BJ), rev-vdW-DF2 and RPBE are such single points on r²SCAN+rVV10's structures, and not those methods' own minima or saddles. RPBE has no dispersion term, so can put a state that dispersion binds, as it does a large adsorbed molecule, far too high. Short launches in RPBE start each run, seed its spins, and print the charges of r²SCAN+rVV10's orbitals, which they then hold still. Their energies and forces, of which VASP can warn, aren't used. HSE06's exact exchange is on VASP's coarser grid (PRECFOCK = Fast), which by an estimate puts about 1% of such cases off by 0.02 to 0.05 eV, or over 10% of a small value.", "search": "Paths were searched with the potential PET-MAD (PET-MAD-S 1.6, learned from r²SCAN without spin), with D3(BJ) added. From 3 choices of reacting atoms it relaxed 80 poses with the bonds half made, tried to climb from 7 of them to saddles, and drove the bonds from 26 other starts, and found 0 paths. The lowest paths, if any, were then tried in DFT. A lower path, or another reaction altogether, may exist. Any barrier between the gas and the path's start wasn't searched for in DFT. Beside those counts, a second search from 27 new starts, with another learned potential, offered DFT two further paths. Paths that begin after some other reaction were refused. The lowest product was also sought by a second search, from new starts. Products with no other broken bond were also sought from every side of the bond. The searches for paths gave DFT none of this step. In a further try DFT led the etchant to the bond along 5 open lines, which PET-MAD had helped to choose. On a line, one of the etchant's atoms was held near points 0.2 Å apart while the rest relaxed roughly, and was then let go. Saddles were sought freely from the humps of any line that ended as asked. Of 5 starts, 2 gave the step's new bonds with no other change, and 3 took the etchant to another atom or bond. The path that is given came from that try.", "clusters": "A value “on a cluster” is the slab's in HSE06-D3(BJ), plus the named method's less HSE06-D3(BJ)'s on H17Ge7, which is cut from each structure around the reacting atoms, with H on its 13 cut bonds. A gas is its own cluster. Those runs are PySCF's, all-electron and scalar-relativistic (X2C), with density fitting and no counterpoise correction. The functionals are in x2c-TZVPPall with added diffuse functions, and the VV10 and rVV10 terms are evaluated on densities that were converged without them. Whatever the cluster leaves out, such as most of a molecule's binding by dispersion, stays the hybrid's. As a test of the cut, the change from r²SCAN+rVV10 to HSE06-D3(BJ) in the reaction energy differs by 0.00 eV between cluster and slab, or 0% of that value. In six steps of deposition, ωB97M-V's values on a cluster lay a mean 0.07 eV (6%) from its values on the whole slab in our DFT code, mostly binding more, and 0.19 eV (25%) for one adsorption.", "zero_point_terms": "They are harmonic, from the vibrations of 11 atoms at and around the reacting bonds, with all the others held. DFT's are from central differences of 0.03 Å, which soften the turning of an X–H, so that a free H₂'s or HF's reads up to about 200i cm⁻¹. "}, "known_errors": ["For five abstractions of H from silanes and germane by H or Br atoms in the gas, whose measured activation energies are 0.03 to 0.22 eV, r²SCAN+rVV10 and HSE06-D3(BJ) gave no barrier, and CCSD(T) on r²SCAN+rVV10's paths was 67% too low, so all missed our mark. The highest step of one atom's removal didn't predict the measured activation energies of eight whole etches of Si and SiO₂, and missed our mark. Three of those, all by halogens or their atoms, had a stage for which no path to a stable product was found, and the other five were off by 0.8 eV on average (about 80%). These checks, and any counts of repeated searches, are from calculations in our DFT code, another code. The quickest 26 of 28 steps that were searched afresh in both codes had the same sort of outcome, though in one a search found only a part of the path. Their r²SCAN+rVV10 barriers and other energies differed by a mean 0.018 eV (under 2%), and by at most 0.05 eV but for two reaction energies (0.13 and 0.28 eV), whose searches probably found different products. The other 2 weren't compared.", "In a random 44 steps with a whole barrier, a harder search from another seed moved that by a mean 0.04 eV (3%), and lowered no highest saddle by over 0.05 eV, but in two it found only a barrier 0.3 or 0.5 eV (5 or 48%) higher. Of eight with a partial or stray path, it lowered one by 1.05 eV (75% of those barriers' mean). Of 11 with no barrier, it gave a saddle in one. ", "Energies are electronic ones, extrapolated to no smearing, with no zero-point, thermal or entropy terms and no spin–orbit coupling. They hold for this slab and coverage, and the slab's size wasn't varied for this case."], "doubts": ["Semilocal DFT spreads an unpaired electron too widely, which usually lowers a radical's barriers, and can remove them."], "reacting_bonds": {"mechanism_searched": "The radical binds to the reacting Ge atom, and the bond parts. An attack on the bond's other atom is another step.", "site_and_mechanism": "directly", "bonds_to_form": ["Ge46–H73"], "bonds_to_break": ["Ge46–Ge40"]}, "outcome": "No barrier was found along this path. DFT followed it to the reacted state. It starts 0.07 eV below the reactants apart, with the gas's nearest atom 2.5 Å from one of the surface's. The etchant was led in along one line, and was let go 2.0 Å from the atom at which it was aimed. From any point to a later one the energy rose by no more than 0.01 eV. A free etchant may well be drawn to another atom first.", "values": [{"quantity": "barrier from the path's start to its end", "definition": "No saddle was found, in r²SCAN+rVV10. The other methods didn't test that.", "eV": {"r²SCAN+rVV10": 0.0}}, {"quantity": "reaction energy", "definition": "The energy of the path's end less that of the reactants apart. It's negative where the step releases energy. The product is the minimum in which this path ends, and may not be the lowest.", "eV": {"r²SCAN+rVV10": -0.83, "HSE06-D3(BJ)": -0.74, "rev-vdW-DF2": -0.98, "RPBE": -0.76, "ωB97M-V on a cluster": -0.83}, "agreement": "The slab's 3 methods with dispersion agree on the sign, and span 0.24 eV, or 29% of r²SCAN+rVV10's value. RPBE, without dispersion, has the same sign as r²SCAN+rVV10.", "zero_point_term_to_add_eV": {"r²SCAN+rVV10": 0.18}}], "notes": ["A separate search over sites and conformers found no product of this equation alone that lies more than 0.05 eV below this path's."], "states": {"about": "All of these are r²SCAN+rVV10's, unless a key names another method. An atom's number is its place in the cell, and a bonded neighbour is any atom within about 1.3 times the sum of the covalent radii, which at a saddle can be a mere contact. Energies count from the surface before the step, with any arriving gas far away. Stiff vibrations are the harmonic ones above 1300 cm⁻¹, of the atoms around the reacting bonds alone. An atom's moment is that within its Voronoi cell. A slab's gap and edges are those of the whole thin slab at its k-points, surface states and underside included, so they aren't the material's own. Those points omit Γ, so they can overstate even the slab's gap, and serve only to compare states. The dipole is the whole cell's, and is positive where its positive end is on top. Bader's charges are left out where their basins were doubtful, and on a slab with covalent bonds between like atoms, where their signs can mislead. Hirshfeld's are on another scale, and are usually several times smaller. ", "in_order": [{"state": "the surface before the step", "is": "a minimum", "lengths_Å": {"Ge46–Ge40": 2.44}, "stiff_vibrations_per_cm": [2039, 2061, 2065], "bonded_neighbours_Å": {"Ge40": "Ge46 2.44, Ge50 2.44, Ge49 2.44, Ge31 2.44", "Ge46": "H64 1.54, Ge40 2.44, Ge39 2.44, Ge37 2.44"}, "hirshfeld_charges_e": {"Ge40": 0.0, "Ge46": 0.06}, "gap_eV": {"r²SCAN+rVV10": 1.49, "HSE06-D3(BJ)": 1.82}, "band_edges_from_the_vacuum_eV": {"r²SCAN+rVV10": {"highest_filled": -4.69, "lowest_empty": -3.21}, "HSE06-D3(BJ)": {"highest_filled": -4.86, "lowest_empty": -3.04}}, "dipole_e_Å": 0.0}, {"state": "the arriving gas", "is": "an atom of H", "bonded_neighbours_Å": {"H73": "none"}, "hirshfeld_charges_e": {"H73": 0.0}, "moments_muB": {"molecule": 1.0, "H73": 1.0}}, {"state": "the path's start", "is": "no minimum, but the outer end of the line along which the etchant was led", "energy_eV": -0.07, "lengths_Å": {"Ge46–H73": 3.67, "Ge46–Ge40": 2.44}}, {"state": "the path's end", "is": "a minimum", "energy_eV": -0.83, "lengths_Å": {"Ge46–H73": 1.55, "Ge46–Ge40": 3.21}, "stiff_vibrations_per_cm": [1985, 2047, 2063, 2068], "bonded_neighbours_Å": {"Ge40": "Ge31 2.41, Ge50 2.42, Ge49 2.43", "Ge46": "H64 1.54, H73 1.55, Ge39 2.44, Ge37 2.44", "H73": "Ge46 1.55"}, "hirshfeld_charges_e": {"Ge40": 0.01, "Ge46": 0.1, "H73": -0.07}, "moments_muB": {"cell": 1.0, "Ge40": 0.48}, "gap_eV": {"r²SCAN+rVV10": 0.46, "HSE06-D3(BJ)": 0.76}, "dipole_e_Å": -0.03}]}, "structures": {"about": "Positions in Å of the reacting groups and the atoms that hold them, with the vacuum along +z. The minima and saddles are r²SCAN+rVV10's. The slab is periodic in its plane, so two bonded atoms may be printed a cell apart.", "the path's start": "Ge31 6.00 8.08 11.61; Ge37 2.00 8.08 14.05; Ge39 4.00 4.61 14.05; Ge40 6.00 8.08 14.06; Ge46 4.00 6.92 14.83; Ge49 8.00 6.93 14.85; Ge50 6.00 10.39 14.84; H64 3.98 6.91 16.38; H73 2.29 5.89 17.91", "the path's end": "Ge31 6.02 8.09 11.56; Ge37 1.98 8.08 14.11; Ge39 3.99 4.59 14.11; Ge40 5.97 8.07 13.97; Ge46 3.47 6.62 15.37; Ge49 7.94 6.92 14.82; Ge50 5.97 10.34 14.82; H64 4.58 7.25 16.22; H73 2.49 6.05 16.43"}, "run_times": ["search for the step's paths with the learned potential PET-MAD and D3(BJ), 2 runs (73 atoms): 269 to 2,263 s each on 16 vCPUs (AMD EPYC).", "starts for a second search with the learned potential PET-MAD and D3(BJ), 2 runs (73 atoms): 74 to 122 s each on 8 vCPUs (AMD EPYC).", "searches for saddles and their ends with a learned potential, and not DFT, 2 runs (73 atoms): 8 to 20 s each on one shared H100.", "single points on a second search's paths with the learned potential PET-MAD and D3(BJ), 2 runs (73 atoms): 30 to 55 s each on 4 vCPUs (AMD EPYC, Intel Xeon).", "search for the lowest product with the learned potential PET-MAD and D3(BJ) (73 atoms): 134 s on 16 vCPUs (Intel Xeon).", "single points of a molecule or a capped cluster in HSE06-D3(BJ), ωB97M-V, r²SCAN+rVV10, in a triple-zeta basis, in PySCF, 4 runs (23 to 27 atoms): 204 to 1,130 s each on 16 vCPUs (AMD EPYC, Intel Xeon).", "single points of a molecule or a capped cluster in HSE06-D3(BJ), ωB97M-V, r²SCAN+rVV10, in a triple-zeta basis, in PySCF (1 atoms): 7 s on 8 vCPUs (Intel Xeon).", "search for open lines to the bond with the learned potential PET-MAD and D3(BJ) (73 atoms): 166 s on 16 vCPUs (Intel Xeon).", "first guesses at the step's saddles with the learned potential PET-MAD and D3(BJ) (73 atoms): 85 s on 16 vCPUs (Intel Xeon).", "relaxations with a learned potential, and not DFT (73 atoms): 14 s on one shared H100.", "checks of the proposed structures with the learned potential PET-MAD and D3(BJ) (73 atoms): 22 s on 8 vCPUs (Intel Xeon).", "search for an intact product with the learned potential PET-MAD and D3(BJ) (73 atoms): 348 s on 16 vCPUs (AMD EPYC)."]}